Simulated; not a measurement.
{"formula": "LiPmTe2", "space_group": "R-3m", "property": "orbital make-up of the electronic states", "method": {"name": "r²SCAN+rVV10, with Löwdin's projections of the states", "program": "our DFT code", "known_error": "In our tests on 61 crystals, our DFT code and VASP agreed within 0.05 eV on a centre and 1 point on a share nine times in ten, but another choice of orbitals often changes a share by 10 to 60% of itself, and typically moves a centre by 0.1 eV, or by 0.3 for an early metal's d and 0.7 for a metal's p."}, "notes": ["Our DFT code projects the states on free atoms' orbitals, made orthogonal by Löwdin's method, and our own script averages over energy, so counts and shares are approximate.", "A shell's centre is the mean energy of the middle 80% of its filled states, over all its element's atoms, and its marks are the means around their 10% and 90% points. Its count includes its share of the bonds, so a formally empty shell has one too.", "Energies are from the valence-band top, and states are counted down to −17 eV. A shell may have gaps between its marks, so its centre is a mean and needn't be a level. Weight in a distant band can pull a mark far out, and the centre too.", "The shares of the highest filled and the lowest empty state are means over any states that are degenerate with them. Those within 0.3 eV can differ, since a flatter band nearby can outweigh that state.", "The rest of the states lies in shells that aren't named, such as most elements' outer s, or in no orbital, as between the atoms. Most metals' empty p shells aren't projected on, so their neighbours' counts and shares take in part of that weight.", "The d shell of Pm is wide enough to take in part of the neighbours' states, so its weight in the filled states can be too high.", "These states are calculated without spin–orbit coupling, which would split Te 5p.", "The remaining notes are on the crystal's structure and ground state.", "Pm is calculated as trivalent, with its 4f electrons held in the core, so their moment and levels are left out. Its PAW file is pslibrary's, regenerated with an added f projector that was set by agreement with VASP.", "Without spin–orbit coupling, a narrow gap in r²SCAN+rVV10 of a compound of Sb, Te, Hg or Tl can be too wide as well as too narrow.", "With spin–orbit coupling a gap in r²SCAN+rVV10 is usually too narrow, so it needn't be nearer the real one than the gap without.", "The ground state's values with spin–orbit coupling are our DFT code's without it, plus the changes that VASP finds in r²SCAN, since our DFT code can't add it with our PAW files that hold 4f electrons in the core."], "caution": "The crystal's structure or ground state is in some doubt; see the notes after the results.", "structure": {"cell": {"a": 4.413, "c": 21.153}, "sites": [["Li", "3a", 0, 0, 0], ["Pm", "3b", 0, 0, 0.5], ["Te", "6c", 0, 0, 0.2535]], "relaxed_in": "r²SCAN+rVV10", "starting_structure": "a calculated one, made by putting other elements into a structure from the Materials Project or the Crystallography Open Database and relaxing it with the learned potential PET-OMat"}, "values": {"filled_shells": {"Pm 5d": {"electrons_per_atom": 1.9, "centre_eV": null, "lower_mark_eV": null, "upper_mark_eV": -1.2}, "Te 5s": {"electrons_per_atom": 1.7, "centre_eV": -10.38, "lower_mark_eV": -10.7, "upper_mark_eV": -9.5}, "Te 5p": {"electrons_per_atom": 4.8, "centre_eV": -1.96, "lower_mark_eV": -3.2, "upper_mark_eV": -0.8}}, "shares_within_0.3_eV_of_the_valence_band_top_percent": {"Te 5p": 95, "Pm 5d": 2, "the rest": 2}, "shares_within_0.3_eV_of_the_conduction_band_bottom_percent": {"Pm 5d": 83, "Te 5p": 10, "the rest": 7}, "shares_of_the_highest_filled_state_percent": {"Te 5p": 97, "the rest": 3}, "shares_of_the_lowest_empty_state_percent": {"Pm 5d": 85, "Te 5p": 7, "the rest": 7}}, "ground_state": {"method": "r²SCAN+rVV10", "program": "our DFT code", "energy_above_hull_meV_per_atom": 0, "magnetic_order_without_4f_moments": "none"}, "notes_on_the_results": {"notes": ["Part of Pm 5d lies far down, among the s bands, which pull its lower mark down to −8.4 eV, and can pull its centre too, which comes out at −2.58 eV, so neither is given as a value.", "The remaining notes are on the crystal's structure and ground state.", "The ground state's band edges weren't searched for again with spin–orbit coupling, so its gap with that may be too wide."]}, "run_times": {"this_property": ["Our DFT code, r²SCAN+rVV10 single point with density of states (4 atoms, 7×7×7 k-mesh, 15×15×15 k-mesh for the density of states): 11 s on 16 vCPUs (Intel Xeon)."]}}